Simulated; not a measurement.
{"formula": "CaSbO2At", "space_group": "Cmcm", "property": "refractive index and optical absorption", "method": {"name": "r²SCAN with spin–orbit coupling, by independent particles, with the shift that would give HSE06's gap without the coupling, and without excitons, local fields or phonons", "program": "dft", "known_error": "In our tests it missed 15 measured gaps of compounds of Tl, Pb or Bi by 0.4 eV on average, mostly too low, and eight refractive indices were 4% too high."}, "notes": ["Each transition is smeared by 0.1 eV, which limits how well an onset is placed.", "The remaining notes are on the crystal's structure and ground state.", "Nearly all the compounds of At from which the hull is built are copies of like elements' compounds, so a missing competing phase is likelier than usual.", "Spin–orbit coupling, left out unless a result names it, is strong in At. In our r²SCAN tests it raised four astatides' formation energies by 0.2 eV per At atom, lowered KAtF₄'s by as much, and narrowed the astatides' gaps by up to 0.9 eV.", "The gap in r²SCAN is typically 20 to 30% too narrow, by our tests.", "With spin–orbit coupling a gap in r²SCAN is usually too narrow, so it needn't be nearer the real one than the gap without."], "values": {"refractive_index_at_long_wavelengths": 2.34, "electronic_permittivity": 5.47, "refractive_index_at_589_nm": 2.49, "refractive_index_at_589_nm_by_polarisation": {"along a": 2.57, "along b": 2.4, "along c": 2.48}, "birefringence_at_long_wavelengths": 0.123, "birefringence_at_589_nm": 0.171, "abbe_number": 11, "onset_of_direct_absorption_at_1_per_μm_eV": 2.92, "onset_above_band_gap_eV": 0.26, "onset_of_direct_absorption_at_10_per_μm_eV": 3.44, "direct_absorption_at_589_nm_per_μm": 0, "efficiency_of_an_ideal_solar_cell_0.5_μm_thick_by_direct_absorption_percent": 5.0}, "structure": {"cell": {"a": 5.716, "b": 13.608, "c": 5.517}, "sites": [["Ca", "4c", 0, 0.0855, 0.25], ["Sb", "4c", 0, 0.4299, 0.25], ["O", "8e", 0.2724, 0, 0], ["At", "4c", 0, 0.7608, 0.25]], "relaxed_in": "r²SCAN", "starting_structure": "a guess, made by putting other elements into another crystal's structure, with its cell estimated from like compounds, by learned potentials and a fit to DFT's volumes"}, "ground_state": {"method": "r²SCAN", "program": "dft", "energy_above_hull_meV_per_atom": 0, "magnetic_order": "none"}, "notes_on_the_results": {"notes": ["Every transition is moved up by 0.41 eV, which without the coupling would make the least direct gap 3.60 eV, as in HSE06. The coupling narrows r²SCAN's least direct gap by 0.72 eV, to 2.47 eV, which the shift makes 2.88 eV. It narrows r²SCAN's band gap by 0.39 eV, and the same change turns the 3.05 eV in HSE06 into 2.66 eV.", "Some polarisation reaches 1 per μm at 2.88 eV, and at 3.11 eV all of them do, a spread of 0.23 eV. By axis, it is first reached at 2.88 eV along a, 3.11 eV along b and 3.01 eV along c.", "Up to 10 eV, the mean ε₂, smoothed by 0.1 eV, has peaks of 8.3 at 5.0 eV and 7.1 at 6.1 eV.", "Sunlight (AM1.5G) offers 4.4 mA/cm² above the band gap of 2.66 eV, of which a film 500 nm thick on a mirror, with no reflection at its front, absorbs 2.3 by direct transitions. With only the radiative loss of a perfect absorber with that gap, a film's efficiency would be 5.0%.", "Without the coupling, by the same functional and shift, absorption would reach 1 per μm at 3.60 eV, which is 0.55 eV above its band gap of 3.05 eV; the spread between polarisations would be 0.13 eV; the index at 589 nm would be 2.42; the Abbe number would be 14.8; a film's efficiency would be 0.7%."]}, "run_times": {"this_property": ["r²SCAN single point, 2 runs (10 atoms): 11 s (48 k-points) and 22 s (200 k-points) on 4 vCPUs (Intel Xeon).", "HSE06 single point with band energies (10 atoms, 48 k-points, bands at 4 k-points): 14 s on 16 vCPUs (Intel Xeon).", "r²SCAN+SOC single point with band energies (10 atoms, 48 k-points, with a search for the band edges over many further k-points): 3.0 min on 16 vCPUs (Intel Xeon).", "r²SCAN+SOC single point with independent-particle optics (10 atoms, 75 k-points, 4,800-point k-mesh for the optics, 102 empty bands): 37 min on 32 vCPUs (Intel Xeon).", "r²SCAN single point with independent-particle optics (10 atoms, 75 k-points, 4,800-point k-mesh for the optics, 51 empty bands): 5.6 min on 16 vCPUs (Intel Xeon).", "r²SCAN single point with independent-particle optics (10 atoms, 72 k-points, 51 empty bands, k·p interpolation between the k-points): 8.0 min on 4 vCPUs (Intel Xeon).", "Together these used 23 vCPU-hours."]}}